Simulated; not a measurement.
{"formula": "HgIn4Te3", "space_group": "Pmn2_1", "property": "surface energy and work function", "of": {"face": "(1 0 0)", "termination": "half a plane of Te, with In at 0.18 Å beneath it as cut"}, "method": {"name": "r²SCAN+rVV10 on a slab", "program": "dft", "known_error": "In our r²SCAN tests, work functions were 0.2 eV too low on average and up to 0.7 (37 faces of 16 crystals), and five elements' mean surface energies within 21% of measurement; compounds' are untested."}, "notes": ["The surface stress is rough: in our test on one face of a metal, it went from 0.8 to 1.9 N/m with the mesh and the thickness.", "The cut leaves half of one plane on each side, and a face that ends in a whole plane can have very different values.", "The cut breaks 9.6 In–Te (2.92 to 3.01 Å) bonds per nm², for the two new faces together.", "The slab is bare and stoichiometric. A learned potential (PET-OMat) chose its cut and starting positions, from which r²SCAN+rVV10 relaxed it, with its middle held. A reconstruction may have been missed, and no other thickness was tried.", "The values leave out spin–orbit coupling."], "caution": "Some of these results are doubtful; see the notes after them.", "structure": {"cell": {"a": 9.494, "b": 8.153, "c": 7.705}, "sites": [["Hg", "2a", 0, 0.1673, 0], ["In", "2a", 0, 0.1502, 0.3524], ["In", "2a", 0, 0.8525, 0.8879], ["In", "4b", 0.2309, 0.3263, 0.8864], ["Te", "2a", 0, 0.8119, 0.5053], ["Te", "4b", 0.246, 0.3334, 0.5028]], "relaxed_in": "r²SCAN+rVV10", "starting_structure": "a calculated one from the Alexandria database", "slab": {"atoms": 64, "thickness_A": 19.0, "surface_cell": {"a": 7.7, "b": 16.31, "gamma": 90.0}}}, "values": {"surface_energy_J_per_m2": 0.37, "work_function_eV": null, "tensile_surface_stress_averaged_over_directions_N_per_m": 0.9, "outer_atoms_move_out_from_slab_middle_A": {"Te": {"least": -0.7, "greatest": -0.29}}}, "ground_state": {"method": "r²SCAN+rVV10", "program": "dft", "energy_above_hull_meV_per_atom": 115, "magnetic_order": "none"}, "notes_on_the_results": {"notes": ["The crystal has next to no gap, but the slab has one of 0.40 eV, and its Fermi level is taken at the middle of that. So its levels are unreliable, and aren't given as values.", "Relaxing forms new In–In bonds of 2.90 Å.", "It moves In atoms by up to 2.0 Å, so the values are of a face that has rearranged, and may no longer end as it was cut.", "The atoms of so soft a crystal can stay where the learned potential left them, with forces under the limit, so the outer atoms' moves are unsure.", "Another cut of this face gives 0.43 J/m², as the mean of its two sides.", "Another cut of this face gives 0.41 J/m², as the mean of its two sides.", "The remaining notes are on the crystal's structure and ground state.", "The ground state's bands, in r²SCAN+rVV10, touch or overlap only slightly, and that functional can close a real gap."]}, "run_times": {"this_property": ["The learned potential PET-OMat, first guess at the structure, which DFT may not use (16 atoms): 12 s on 4 vCPUs (AMD EPYC).", "The learned potential PET-OMat, screening and relaxations of candidate slabs, 3 runs (at most 112 atoms): from 1.9 min (1 face) to 10 min (13 faces) on 16 vCPUs, summing to 15 min.", "r²SCAN+rVV10 relaxation in a fixed cell, 7 runs (cell with vacuum): from 56 s (32 atoms, 20 k-points, 7 steps) to 14 min (64 atoms, 15 k-points, 18 steps) on 16 vCPUs (AMD EPYC), summing to 28 min.", "r²SCAN+rVV10 single point, 12 runs: from 36 s (16 atoms, 378 k-points) to 6.8 min (64 atoms, 32 k-points, cell with vacuum) on 16 vCPUs, summing to 26 min.", "r²SCAN+rVV10 single point with band energies, 4 runs (bands at 14 k-points, cell with vacuum): from 85 s (32 atoms, 48 k-points) to 6.0 min (64 atoms, 32 k-points) on 16 vCPUs, summing to 12 min.", "Together these used 21 vCPU-hours.", "These runs were for 7 cuts of its faces together."]}}